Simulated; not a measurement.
{"formula": "Be2SnSiP4", "space_group": "I-4", "property": "dielectric response", "method": {"name": "r²SCAN perturbation theory, at 0 K", "program": "dft", "known_error": "In our tests against measurements, in r²SCAN, electronic permittivities of main-group and closed-shell compounds were typically 4% too high (65 crystals), and static ones under 20 were 4% off (85, mostly measured at room temperature)."}, "notes": ["In our tests on crystals that have gaps under 1.5 eV and no Pb or Bi, the electronic permittivity was up to 40% off.", "The indices and the reflectance, at normal incidence, hold well below the gap and above the vibrations, and the polarisability is by Clausius and Mossotti's relation. A single permittivity is a mean over directions, and the single index and the reflectance follow from the mean electronic permittivity. The principal indices are listed lowest first, and the birefringence is their spread.", "Tensors have x along a and y in the plane of a and b, and a Born tensor is that of the atom at its site's listed position, with a row for each direction of the field. An element's sites are numbered in the structure's order.", "The listed frequencies are harmonic, at Γ and transverse, with each degenerate set given once. Stability away from Γ wasn't calculated.", "The static permittivity is for a cell that keeps its shape, so it leaves out any part from a piezoelectric strain.", "The values leave out spin–orbit coupling.", "The remaining notes are on the crystal's structure and ground state.", "The gap in r²SCAN is typically 20 to 30% too narrow, by our tests."], "caution": "Some of these results are doubtful; see the notes after them.", "values": {"static_permittivity": 11.0, "electronic_permittivity": 9.33, "ionic_permittivity": 1.64, "refractive_index": 3.05, "principal_refractive_indices": [3.024, 3.07, 3.07], "birefringence": 0.046, "reflectance_below_the_gap": 0.257, "electronic_polarisability_Å3_per_formula_unit": 25.6, "static_permittivity_tensor": [[11.0, 0, 0], [0, 11.0, 0], [0, 0, 11.0]], "electronic_permittivity_tensor": [[9.42, 0, 0], [0, 9.42, 0], [0, 0, 9.14]], "born_charges_e": [{"site": "Be1", "mean": 1.11, "tensor": [[0.94, 0.2, 0], [-0.2, 0.94, 0], [0, 0, 1.44]]}, {"site": "Be2", "mean": 1.27, "tensor": [[1.4, -0.33, 0], [0.33, 1.4, 0], [0, 0, 1.0]]}, {"site": "Sn", "mean": 2.42, "tensor": [[2.34, -0.18, 0], [0.18, 2.34, 0], [0, 0, 2.58]]}, {"site": "Si", "mean": 2.12, "tensor": [[2.07, 0.58, 0], [-0.58, 2.07, 0], [0, 0, 2.2]]}, {"site": "P", "mean": -1.73, "tensor": [[-1.59, 0.08, -0.05], [0.22, -1.79, -0.01], [-0.24, -0.19, -1.8]]}], "infrared_active_frequencies_cm-1": [140, 164, 240, 248, 347, 378, 446, 455, 498, 552, 554, 598], "permittivity_that_each_adds": [0.16, 0.22, 0.08, 0.05, 0.1, 0.03, 0.07, 0.12, 0.19, 0.12, 0.37, 0.13], "other_optical_frequencies_cm-1": [319, 331, 373], "highest_polar_longitudinal_frequency_cm-1": 614}, "structure": {"cell": {"a": 5.262, "c": 10.539}, "sites": [["Be", "2a", 0, 0, 0], ["Be", "2c", 0, 0.5, 0.25], ["Sn", "2b", 0, 0, 0.5], ["Si", "2d", 0, 0.5, 0.75], ["P", "8g", 0.2187, 0.2283, 0.1327]], "relaxed_in": "r²SCAN", "starting_structure": "a calculated one from the Open Quantum Materials Database"}, "ground_state": {"method": "r²SCAN", "program": "dft", "energy_above_hull_meV_per_atom": 18, "magnetic_order": "none"}, "notes_on_the_results": {"notes": ["The k-mesh may be coarse for the vibrations. It wasn't refined further, since a small error in their forces would change the static permittivity by under 4%.", "Of the 1.64 that the ions add to the mean permittivity, 0.37 comes from the vibration at 554 cm⁻¹ (kinetic energy 77% Be and 21% P), 0.22 from that at 164 cm⁻¹ (46% Sn, 39% P and 10% Be) and 0.19 from that at 498 cm⁻¹ (83% Be and 14% P). The lowest vibration that adds 0.1 or more is at 140 cm⁻¹ (41% P, 39% Sn and 16% Si), and adds 0.16. The polar vibrations' mean frequency, weighted by what each adds and taken over inverse squares, is 267 cm⁻¹.", "The lowest optical vibration's kinetic energy is 41% P, 39% Sn and 16% Si, and the highest one's 84% Be and 16% P."]}, "run_times": {"this_property": ["r²SCAN DFPT Γ-point phonons, permittivity and Born charges with their ground state (8 atoms, 5×5×5 k-mesh, 7×7×7 k-mesh for the density and further k-points of its own for the field's response): 35 s on 16 vCPUs (AMD EPYC)."]}}